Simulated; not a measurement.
{"formula": "TiIBr2", "space_group": "Amm2", "property": "Bader charges", "method": {"name": "r²SCAN+U+rVV10 (U = 1.4 eV on Ti), with Bader's analysis of the density", "program": "our DFT code", "known_error": "In our tests on over 100 crystals, our DFT code's and VASP's mean charges of an element differed by 0.01 e in the median, and by about 0.3 e at most, in perchlorates, where our DFT code's match a calculation with all the electrons."}, "notes": ["A Bader charge is not an oxidation state: in a salt it's usually smaller, and in an alloy it also counts how the atoms share the space.", "Our own script averages the atoms' charges, and gives any maximum of the density on a bond between two like atoms of a non-metal or metalloid to those atoms.", "The values leave out spin–orbit coupling.", "The remaining notes are on the crystal's structure and ground state.", "In our tests on five chlorides and bromides, the gap in r²SCAN with a U was up to 1.5 eV too narrow.", "r²SCAN+U+rVV10 can choose the wrong magnetic order, or give one to a crystal that really has none.", "A U can give moments to a compound with one d electron that really has none, as it does the metal SrVO₃, and VO₂, whose ions really pair."], "values": {"mean_charges_e": {"Ti": 1.72, "I": -0.51, "Br": -0.61}, "mean_basin_volumes_Å3": {"Ti": 10.4, "I": 44.2, "Br": 36.8}}, "structure": {"cell": {"a": 6.319, "b": 12.091, "c": 6.739}, "sites": [["Ti", "4c", 0.2545, 0, 0], ["I", "4d", 0, 0.1627, 0.1741], ["Br", "2a", 0, 0, 0.6981], ["Br", "2b", 0.5, 0, 0.3067], ["Br", "4e", 0.5, 0.1478, 0.8402]], "relaxed_in": "r²SCAN+U+rVV10 (U = 1.4 eV on Ti)", "starting_structure": "a calculated one from the Open Quantum Materials Database"}, "ground_state": {"method": "r²SCAN+U+rVV10", "program": "our DFT code", "energy_above_hull_meV_per_atom": 25, "magnetic_order": "antiferromagnetic"}, "run_times": {"this_property": ["Our DFT code, r²SCAN+U+rVV10 single point with Bader charges (16 atoms, 128 k-points, spin-polarised): 47 s on 16 vCPUs (Intel Xeon)."]}}